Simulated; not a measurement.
{"formula": "Ba2Mn2OSe2F2", "space_group": "I4/mmm", "property": "surface energy and band edges", "of": {"face": "(1 0 3)", "termination": "half a plane of MnO, with Se at 0.79 Å beneath it as cut"}, "method": {"name": "r²SCAN on a slab, with HSE06 for the band edges that are marked so", "program": "dft", "known_error": "Magnets with a gap are untested, and on ten faces of other crystals ionisation energies were on average 0.8 eV too low in r²SCAN and 0.4 eV off in HSE06, and up to 1.7 and 1.1 too low."}, "notes": ["Those differ slightly, which adds to the error of any difference between the runs, and can by itself fail a check.", "The slab was started in the crystal's magnetic order, and no other was tried at the face.", "The band edges are the crystal's own, and leave out the face's states in the gap.", "The moments are sizes, for each element's outermost atoms, however deep those lie. Each is within a sphere whose radius is about 0.4 of its atom's shortest bond, so a change in that bond at the face changes the value by that alone.", "The cut leaves half of one plane on each side, and a face that ends in a whole plane can have very different values.", "The slab's atoms weren't shaken in DFT, so any distortion that orders the orbitals at the face may have been missed. In our tests with a U on six faces whose ions have a choice of orbitals, shaking lowered two surface energies, by 12 and 23%.", "The slab is bare and stoichiometric. A learned potential (PET-OMat) chose its cut and starting positions, from which r²SCAN relaxed it, with its middle held. A reconstruction may have been missed.", "The remaining notes are on the crystal's structure and ground state.", "r²SCAN can choose the wrong magnetic order, or give one to a crystal that really has none."], "caution": "The crystal's structure or ground state is in some doubt; see the notes after the results.", "structure": {"cell": {"a": 4.239, "c": 19.886}, "sites": [["Ba", "4e", 0, 0, 0.1715], ["Mn", "4c", 0, 0.5, 0], ["O", "2a", 0, 0, 0], ["Se", "4e", 0, 0, 0.4073], ["F", "4d", 0, 0.5, 0.25]], "relaxed_in": "r²SCAN", "starting_structure": "a calculated one from the Materials Project", "slab": {"atoms": 90, "thickness_A": 17.9, "surface_cell": {"a": 4.24, "b": 23.6, "gamma": 90.0}}}, "values": {"surface_energy_J_per_m2": 0.58, "ionisation_energy_eV": 3.76, "electron_affinity_eV": 2.3, "ionisation_energy_hse06_eV": 4.47, "electron_affinity_hse06_eV": 1.84, "gap_at_face_eV": 1.26, "filled_surface_states_above_valence_top_eV": 0.2, "tensile_surface_stress_averaged_over_directions_N_per_m": 1.0, "outer_atoms_move_out_from_slab_middle_A": {"Mn": -0.37, "O": -0.39}, "moment_within_spheres_of_topmost_atoms_μB": {"Mn": 3.98}, "their_moment_within_spheres_in_the_crystal_μB": {"Mn": 4.02}}, "ground_state": {"method": "r²SCAN", "program": "dft", "energy_above_hull_meV_per_atom": 0, "magnetic_order": "antiferromagnetic"}, "notes_on_the_results": {"notes": ["The cut breaks 8.0 Ba–Se (3.38 Å), 4.0 Ba–F (2.63 Å), 4.0 Mn–Mn (3.00 Å), 4.0 Mn–Se (2.81 Å) and 2.0 Mn–O (2.12 Å) bonds per nm², besides 2.0 Ba–O (3.41 Å) contacts, for the two new faces together.", "Another cut of this face gives 0.58 J/m², as the mean of its two sides.", "The remaining notes are on the crystal's structure and ground state.", "Without a U, the gap in r²SCAN of a compound with moments on an open d shell can be several times too narrow."]}, "run_times": {"this_property": ["The learned potential PET-OMat, first guess at the structure, which DFT may not use (9 atoms): 13 s on 4 vCPUs (AMD EPYC).", "The learned potential PET-OMat, screening and relaxations of candidate slabs, 4 runs (at most 96 atoms): from 33 s (1 face) to 7.2 min (13 faces) on 16 vCPUs, summing to 10 min.", "r²SCAN single point, 25 runs (spin-polarised): from 9 s (18 atoms, 48 k-points) to 3.0 min (90 atoms, 6 k-points, cell with vacuum) on 16 vCPUs (AMD EPYC), summing to 27 min.", "r²SCAN single point, 5 runs (spin-polarised): from 21 s (9 atoms, 60 k-points) to 35 s (18 atoms, 30 k-points) on 4 vCPUs (AMD EPYC), summing to 2.4 min.", "r²SCAN relaxation in a fixed cell, 12 runs (spin-polarised, cell with vacuum): from 40 s (36 atoms, 9 k-points, 6 steps) to 3.5 min (90 atoms, 4 k-points, 6 steps) on 16 vCPUs (AMD EPYC), summing to 21 min.", "r²SCAN single point with band energies, 6 runs (spin-polarised, cell with vacuum): from 2.5 min (45 atoms, 10 k-points, bands at 24 k-points) to 16 min (90 atoms, 6 k-points, bands at 17 k-points) on 16 vCPUs, summing to 34 min.", "r²SCAN single point with band energies (9 atoms, 75 k-points, bands at 1 k-point, spin-polarised): 17 s on 4 vCPUs (AMD EPYC).", "HSE06 single point with band energies (9 atoms, 75 k-points, bands at 5 k-points, spin-polarised): 42 s on 16 vCPUs (AMD EPYC).", "HSE06 single point, 3 runs (9 k-points, spin-polarised, cell with vacuum): from 40 min (27 atoms) to 57 min (36 atoms) on 16 vCPUs (AMD EPYC), summing to 2.3 h.", "HSE06 single point, 3 runs (54 atoms, spin-polarised, cell with vacuum): from 40 min (3 k-points) to 1.7 h (4 k-points) on 32 vCPUs (AMD EPYC), summing to 3.1 h.", "r²SCAN single point, 2 runs (spin-polarised, cell with vacuum): 8.1 min (54 atoms, 16 k-points) and 10 min (36 atoms, 100 k-points) on 16 vCPUs (AMD EPYC).", "r²SCAN single point, 2 runs (54 atoms, 100 k-points, spin-polarised, cell with vacuum): 30 to 40 min each on 32 vCPUs (AMD EPYC).", "r²SCAN relaxation in a fixed cell, 3 runs (spin-polarised, cell with vacuum): from 7.7 min (36 atoms, 9 k-points, 5 steps) to 2.1 h (54 atoms, 49 k-points, 6 steps) on 16 vCPUs (AMD EPYC), summing to 2.5 h.", "r²SCAN single point with band energies (54 atoms, 100 k-points, bands at 38 k-points, spin-polarised, cell with vacuum): 42 min on 32 vCPUs (AMD EPYC).", "Together these used 266 vCPU-hours.", "These runs were for 7 cuts of its faces together."]}}